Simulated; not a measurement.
{"formula": "Gd2Si4CN6", "space_group": "P2_1/c", "property": "effective masses", "method": {"name": "r²SCAN without spin–orbit coupling or phonons, as the bare bands' conductivity masses, averaged over each edge's carriers at 300 K", "program": "The DFT code and BoltzTraP2 26.3.1"}, "notes": ["A carrier's mass is the harmonic mean over directions.", "The distance to the next band is the least at one k-point, among the states within 0.1 eV of the edge.", "Spin–orbit coupling on its heavy atoms can change the masses markedly.", "The moments are held in their order, which a real crystal may have lost at 300 K. Another order, even of nearly the same energy, can halve or double a heavy mass.", "Values are capped at 50 mₑ. A heavier mass is only rough, and the interpolation's noise can make it far too light.", "Coordinates of k are in the reciprocal axes of the conventional cell.", "The remaining notes are on the crystal's structure and ground state.", "The gap in r²SCAN is typically 20 to 30% too narrow, by our tests.", "r²SCAN can choose the wrong magnetic order, or give one to a crystal that really has none."], "caution": "Some of these results are doubtful; see the notes after them.", "values": {"electron_mass_mₑ": 13, "electron_masses_by_direction_mₑ": {"at 2° from a": 7.4, "along b": 12, "at 2° from the normal to the ab plane": "over 50"}, "electron_density_of_states_mass_mₑ": 7.8, "effective_density_of_conduction_states_at_300_K_per_cm3": 5.5e+20, "conduction_bottom_at": "Γ", "distance_to_the_next_conduction_band_of_its_spin_eV": 0.0, "hole_mass_mₑ": 2.8, "hole_masses_by_direction_mₑ": {"along a": 1.8, "along b": 2.1, "normal to the ab plane": 20}, "hole_density_of_states_mass_mₑ": 4.2, "effective_density_of_valence_states_at_300_K_per_cm3": 2.2e+20, "valence_top_at": "zone-boundary point k = (0.5, 0, 0)", "distance_to_the_next_valence_band_of_its_spin_eV": 0.01}, "structure": {"cell": {"a": 5.953, "b": 9.961, "c": 11.951, "beta": 119.62}, "sites": [["Gd", "4e", 0.1612, 0.0882, 0.4212], ["Gd", "4e", 0.1665, 0.0615, 0.9032], ["Si", "4e", 0.1749, 0.2298, 0.6604], ["Si", "4e", 0.3038, 0.7096, 0.8243], ["Si", "4e", 0.3367, 0.7091, 0.5785], ["Si", "4e", 0.4908, 0.5196, 0.2471], ["C", "4e", 0.4767, 0.7076, 0.2441], ["N", "4e", 0.0019, 0.2064, 0.0043], ["N", "4e", 0.0134, 0.2355, 0.2449], ["N", "4e", 0.1971, 0.0565, 0.6395], ["N", "4e", 0.2742, 0.5387, 0.7862], ["N", "4e", 0.439, 0.542, 0.6036], ["N", "4e", 0.4649, 0.7257, 0.989]], "relaxed_in": "r²SCAN", "starting_structure": "a calculated one from the Materials Project"}, "ground_state": {"method": "r²SCAN", "program": "dft", "energy_above_hull_meV_per_atom": 0, "magnetic_order": "antiferromagnetic", "kind_of_order_is_decided_in_this_method": false}, "notes_on_the_results": {"notes": ["Electrons, whose edge lies at Γ: 7.39 mₑ at 2° from a, 11.6 along b and 97 at 2° from the normal to the ab plane, with a harmonic mean of 12.9. Their density-of-states mass, with all bands and valleys, is 7.81 mₑ. At the edge's own wavevector, the next band of its spin lies 0.11 eV higher. Among the states within 0.1 eV of the edge, that vertical distance falls to zero.", "HSE06 puts the conduction bottom at zone-boundary point k = (0, 0, 0.5), so the electrons' masses may differ from these.", "The remaining notes are on the crystal's structure and ground state.", "The magnetic order is undecided, since the lowest states are too close to rank with confidence."], "on_the_method": {"known_error": "We have no test on magnets or on bands as narrow as its electrons', whose masses depend strongly on the functional, and whose real carriers often hop as small polarons."}}, "run_times": {"this_property": ["r²SCAN single point with band energies, 11 runs (52 atoms, 60 k-points, spin-polarised): from 53 s (bands at 1 k-point) to 5.7 min (bands at 160 k-points) on 16 vCPUs (AMD EPYC), summing to 40 min.", "BoltzTraP2, band interpolation and Boltzmann transport (52 atoms, 52 bands, 481 irreducible k-points): 39 s on 4 vCPUs (AMD EPYC).", "Together these used 11 vCPU-hours."]}}